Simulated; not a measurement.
{"formula": "Na3RhCl6", "space_group": "P-31c", "property": "band gap", "method": {"name": "HSE06, without phonons or spin–orbit coupling, but for the values that name the coupling", "program": "dft"}, "notes": ["If this gap lies between the filled and the empty d levels of Rh, excitations within that shell can absorb light far below it.", "HSE06's band edges were sought on its k-mesh, at points where the ground state's bands lie at or near their edges, and where its own levels pointed to a narrower gap. So a place that symmetry doesn't fix is usually taken from those bands, and is only rough.", "Coordinates of k are in the reciprocal axes of the conventional cell."], "structure": {"cell": {"a": 6.807, "c": 11.957}, "sites": [["Na", "2a", 0, 0, 0.25], ["Na", "4f", "1/3", "2/3", 0.5414], ["Rh", "2c", "1/3", "2/3", 0.25], ["Cl", "12i", 0.0573, 0.3801, 0.1343]], "relaxed_in": "r²SCAN", "starting_structure": "a calculated one from the Open Quantum Materials Database"}, "values": {"band_gap_eV": 3.62, "gap_type": "indirect, but nearly direct", "valence_top_at": "near k = (0.53, −0.07, 0.28)", "conduction_bottom_at": "near k = (0.67, −0.33, 0.33)", "least_direct_gap_eV": 3.64, "least_direct_gap_at": "near k = (0.5, −0.23, 0.3)", "band_gap_with_spin_orbit_eV": 3.58}, "ground_state": {"method": "r²SCAN", "program": "dft", "energy_above_hull_meV_per_atom": 11, "band_gap_eV": 2.23, "magnetic_order": "none"}, "notes_on_the_results": {"notes": ["At their nearest, the two edges' k-points lie 0.25 Å⁻¹ apart.", "The gap with spin–orbit coupling is HSE06's, less the 0.04 eV that the coupling takes from the gap in r²SCAN on this structure."], "on_the_method": {"known_error": "In our tests on 13 compounds of Ru, Rh or Os without moments, to which it gave under 2.3 eV, HSE06's gap was always wider than the measured one, by 0.35 eV on average."}}, "run_times": {"this_property": ["HSE06 single point with band energies (20 atoms, 32 k-points, bands at 3 k-points): 41 s on 16 vCPUs (AMD EPYC).", "r²SCAN+SOC single point with band energies (20 atoms, 32 k-points, with a search for the band edges over many further k-points): 24 s on 16 vCPUs (AMD EPYC).", "Together these used 17 vCPU-minutes.", "Of these, the runs added for a study of the band edges with spin–orbit coupling (methods run: r²SCAN+SOC) used 6.4 vCPU-minutes.", "A calculation may also rest on runs that weren't added for it."]}}